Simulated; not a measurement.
{"step": "H in the O vacancy + H on a nearby anion → the vacancy + H₂, in a cell of charge +2", "site": "a vacancy of O", "place": "0.7 Å into the amorphous HfO₂ from interface 2, amorphous InGaZnO₄ over amorphous HfO₂", "stack": "amorphous HfO₂ on amorphous InGaZnO₄", "series": ["the reactions of one O vacancy (at O204, a vacancy of O) in a stack of amorphous HfO₂ on amorphous InGaZnO₄, by the reagent", "the step H in the O vacancy + H on a nearby anion → the vacancy + H₂, in a cell of charge +2, at the O vacancy of amorphous HfO₂ in a stack of amorphous HfO₂ on amorphous InGaZnO₄, by its depth at interface 2, amorphous InGaZnO₄ over amorphous HfO₂", "H in the O vacancy + H on a nearby anion → the vacancy + H₂, in a cell of charge +2, at the vacancy that O204 leaves in a stack of amorphous HfO₂ on amorphous InGa₃Zn₂O₈, and in stacks made from the same glass, by the channel's share of In among In and Ga"], "model": "The clean cell has 260 atoms and is 11.0 × 11.0 Å in the plane. It repeats 14 Å of amorphous InGaZnO₄ and 12 Å of amorphous HfO₂, with no vacuum. The periodic stack has 14 Å of amorphous InGaZnO₄ and 12 Å of amorphous HfO₂, with two abrupt interfaces and no hydrogen. Both glasses were melted and quenched together, with walls to keep their cations from mixing, on the learned potential NEP89, and then annealed on the learned potential PET-MAD, while a restraint kept the layers from polarising along the normal. This one was chosen from 8 that r²SCAN relaxed, by their energies, gaps, built-in fields and odd coordinations. r²SCAN aged it by keeping whichever of 280 local disturbances lowered it, and relaxed its atoms and its period at a fixed area. It is one model of many possible local structures.", "method": "Plane-wave PAW DFT in our DFT code, with waves that fade out about a cutoff of 510 eV and end at 561, the one k-point (¼, ¼, ¼) and 0.01 eV of Gaussian smearing. A model of springs sketched routes for this step, with its possible partners and the sides from which they meet. A learned potential followed those, and proposed 4 routes. The meta-GGA r²SCAN took a single point at each one's top, and relaxed the ends of each, with all atoms free in a fixed lattice. It ran a climbing-image nudged elastic band of five inner images on 1 of them. The screened hybrid HSE06 then relaxed that route's ends and band again. The values in the double range-separated hybrid HISS are single points on HSE06's structures. A charge's periodic images are removed by this study's own solution of Komsa and Pasquarello's model for layered dielectrics. A band edge is the bulk's in the same functional, lined up by the potential in its layer. Every functional's start, top and end were solved with a search for lower electronic states. This is one step at one site of one model, and another mechanism can be lower. The energies have no vibrations, tunnelling or temperature.", "known_errors": "Against 10 measured activation energies of H₂'s reaction with dangling bonds and of the H's loss, with zero-point terms, HSE06 was 0.35 eV off on average (16% of their size). That missed our marks, but beat predicting no change between like cases. The others' mean misses were: HISS 0.36 eV (17%), r²SCAN 0.39 eV (18%). At the Si and Ge of a channel, its barriers counted from H₂ in the gas were on average 0.33 eV too low (21%), and its energies to free an H atom 0.48 eV too high (18%). Some of the measured barriers count from H₂ dissolved in the oxide, which could move that first error by 0.1 eV (6%) either way. Those are all in Si, SiGe, SiC or SiO₂, and no other material's, passivant's or step's energy was checked. In 162 cases drawn at random, a wider search from another seed found a top over 0.1 eV lower in r²SCAN for 11, by up to 1.05 eV (65% of its barrier). In 124 cases, VASP's r²SCAN barrier on the same structures differed by 0.01 eV on average (0.9%).", "notes": ["In r²SCAN another route's start, with the reactants placed otherwise, lies 0.43 eV under this one's, so the barrier from there is that much higher."], "conventions": "The reaction energy is the end's less the start's. Each is this route's own local minimum, with the reactants or the products side by side, and their lowest form can lie well under it. Atoms keep their numbers in the clean stack, but for added ones and the site's own H, which follow those, and z runs across the layers. Each near atom is given in one periodic image, so a bond may cross the cell's edge. An IAO charge is an atom's charge in our DFT code's intrinsic atomic orbitals. This thin cell's gap is wider than the bulk's, so it can hold a carrier on atoms that it would leave in a thick layer.", "bonds_in_HSE06": {"broken": ["O67–H262", "Hf145–H261"], "formed": ["O67–Hf145", "H261–H262"]}, "barrier_eV": {"HSE06": 0.46, "HISS": 0.51, "r²SCAN": 0.36}, "reverse_barrier_eV": {"HSE06": 0.31, "HISS": 0.38, "r²SCAN": 0.32}, "reaction_energy_eV": {"HSE06": 0.14, "HISS": 0.13, "r²SCAN": 0.04}, "agreement_of_the_functionals": {"spread_of_the_barrier": "0.15 eV, or 33% of HSE06's barrier", "all_give_the_reaction_energy_one_sign": true}, "paths": {"HSE06": {"distance_along_it_angstrom": [0.0, 0.47, 1.0, 1.5, 1.94, 2.5, 3.01], "uncorrected_energy_eV": [0.0, 0.08, 0.44, 0.29, 0.19, 0.14, 0.12], "lengths_angstrom": {"O67–Hf145": [3.03, 2.76, 2.63, 2.53, 2.35, 2.27, 2.24], "O67–H262": [0.97, 0.99, 1.31, 1.71, 1.85, 2.1, 2.39], "Hf145–H261": [2.17, 2.26, 2.33, 2.51, 2.73, 3.07, 3.37], "Hf162–H261": [2.43, 2.51, 2.78, 2.73, 2.68, 2.65, 2.71], "H261–H262": [1.67, 1.45, 0.93, 0.78, 0.76, 0.75, 0.75]}}, "r²SCAN": {"distance_along_it_angstrom": [0.0, 0.43, 0.9, 1.29, 1.89, 2.49, 3.0], "uncorrected_energy_eV": [0.0, 0.07, 0.35, 0.25, 0.12, 0.05, 0.03], "lengths_angstrom": {"O67–Hf145": [3.03, 2.82, 2.73, 2.7, 2.41, 2.28, 2.25], "O67–H262": [0.98, 1.0, 1.32, 1.66, 1.84, 2.09, 2.37], "Hf145–H261": [2.19, 2.23, 2.31, 2.43, 2.7, 3.08, 3.37], "Hf162–H261": [2.45, 2.56, 2.79, 2.75, 2.67, 2.66, 2.72], "H261–H262": [1.65, 1.41, 0.93, 0.79, 0.76, 0.75, 0.75]}}}, "hydrogen's_vibrations_in_r²SCAN": {"moving_atoms_with_all_others_held": ["H261", "H262"], "harmonic_modes_per_cm": {"start": [635, 795, 908, 924, 1030, 3301], "top": ["504i", 607, 667, 1241, 1490, 2005], "end": [318, 468, 497, 625, 783, 4209]}, "zero_point_energy_to_add_eV": {"barrier": {"H": -0.098, "D": -0.069}, "reverse_barrier": {"H": -0.055, "D": -0.039}, "reaction_energy": {"H": -0.043, "D": -0.03}}}, "rates": {"about": "Estimates as (kT/h) exp(−barrier/kT), with any zero-point term above, and with no entropy or tunnelling. They are for atoms that already lie as at that end, so the supply of a reactant isn't in them. A barrier under 0.15 eV has none, nor has a path with no top between its ends, or an end that is held or that lies over a dip. The isotope ratio is from the harmonic partition functions of the modes above. An error of 0.1 eV is a factor of 18 at 125 °C, and of 6 at 400 °C.", "forward at 125 °C": {"log10_per_second": {"HSE06": 8.3, "HISS": 7.7, "r²SCAN": 9.6}, "spread_in_decades": 1.9, "rate_over_that_with_D_for_every_moving_H": 2.5}, "forward at 400 °C": {"log10_per_second": {"HSE06": 10.4, "HISS": 10.1, "r²SCAN": 11.2}, "spread_in_decades": 1.1, "rate_over_that_with_D_for_every_moving_H": 1.9}, "reverse at 125 °C": {"log10_per_second": {"HSE06": 9.7, "HISS": 8.8, "r²SCAN": 9.6}, "spread_in_decades": 0.9, "rate_over_that_with_D_for_every_moving_H": 2.5}, "reverse at 400 °C": {"log10_per_second": {"HSE06": 11.2, "HISS": 10.7, "r²SCAN": 11.2}, "spread_in_decades": 0.5, "rate_over_that_with_D_for_every_moving_H": 2.1}}, "electrons_in_HSE06": {"gap of amorphous InGaZnO₄, eV": 2.62, "start": {"iao_charges": {"H261": -0.42, "H262": 0.32, "Zn53": 1.48, "Hf145": 1.49, "Hf162": 1.53, "O67": -0.75}}, "top": {"iao_charges": {"H261": -0.23, "H262": 0.17, "Zn53": 1.49, "Hf145": 1.54, "Hf162": 1.55, "O67": -0.79}}, "end": {"iao_charges": {"H261": 0.02, "H262": 0.01, "Zn53": 1.5, "Hf145": 1.56, "Hf162": 1.55, "O67": -0.83}}}, "ends_in_HSE06": {"start": [{"atom": "H261", "bonds_angstrom": {"Hf145": 2.173, "Hf162": 2.427}, "bond_angles_degrees": [101.4]}, {"atom": "H262", "bonds_angstrom": {"O67": 0.972}}, {"atom": "Zn53", "bonds_angstrom": {"O110": 1.901, "O94": 1.965, "O99": 2.024, "O98": 2.143}, "bond_angles_degrees": [72.7, 90.3, 94.6, 98.4, 127.4, 137.9]}, {"atom": "Hf145", "bonds_angstrom": {"O184": 2.001, "O258": 2.021, "O219": 2.067, "O225": 2.108, "O224": 2.112, "H261": 2.173}}, {"atom": "Hf162", "bonds_angstrom": {"O256": 1.994, "O125": 2.068, "O247": 2.078, "O219": 2.082, "O99": 2.236, "O106": 2.416, "H261": 2.427}}, {"atom": "O67", "bonds_angstrom": {"H262": 0.972, "Hf152": 2.062, "Hf141": 2.275}, "bond_angles_degrees": [103.2, 110.0, 130.0]}], "end": [{"atom": "H261", "bonds_angstrom": {"H262": 0.753}}, {"atom": "H262", "bonds_angstrom": {"H261": 0.753}}, {"atom": "Zn53", "bonds_angstrom": {"O110": 1.887, "O94": 1.91, "O98": 2.014, "O99": 2.183}, "bond_angles_degrees": [78.7, 90.0, 91.0, 105.2, 132.7, 135.5]}, {"atom": "Hf145", "bonds_angstrom": {"O184": 1.991, "O224": 2.059, "O258": 2.064, "O219": 2.072, "O225": 2.166, "O67": 2.236}}, {"atom": "Hf162", "bonds_angstrom": {"O256": 1.984, "O219": 2.058, "O247": 2.064, "O125": 2.081, "O99": 2.188, "O106": 2.386}}, {"atom": "O67", "bonds_angstrom": {"Hf152": 2.039, "Hf141": 2.19, "Hf145": 2.236}, "bond_angles_degrees": [96.6, 99.6, 124.3]}]}, "near_atoms_in_HSE06_angstrom": {"start": {"H262": [-0.03, 0.58, 0.12], "H261": [-0.16, -1.07, -0.16], "O67": [0.07, 1.5, -0.17], "Zn53": [-1.9, -0.39, 0.83], "Hf145": [1.59, -0.81, -1.42], "O94": [-2.37, 0.69, -0.75], "O107": [2.01, 0.39, 1.51], "O110": [-1.08, 0.21, 2.44], "Hf141": [-1.09, 1.57, -2.12], "Hf152": [1.98, 2.16, 0.26], "O184": [0.63, 0.51, -2.58], "O225": [2.3, -1.89, 0.25], "O219": [0.37, -2.26, -2.24], "Ga13": [0.74, 0.32, 2.95], "O224": [2.82, 0.87, -1.04], "O99": [-2.7, -2.09, 0.09], "Zn44": [-1.28, 2.29, 2.29], "Hf162": [-1.07, -3.14, -1.03], "O102": [0.97, -1.53, 3.39], "In39": [1.41, -3.15, 1.73], "O125": [-0.35, -3.88, 0.76], "O189": [-1.08, 3.6, -1.52], "O98": [-3.86, 0.41, 1.16], "O192": [1.06, 4.07, 0.25], "O258": [3.18, -1.81, -2.17], "Zn49": [-2.02, -0.99, 3.8], "O247": [-2.13, -2.74, -2.77], "Hf148": [-4.41, -0.85, -0.54], "O96": [-1.7, -2.78, 3.13], "O106": [0.23, -5.1, -1.57], "O256": [-2.15, -4.82, -1.07]}, "top, those over 0.1 Å from the start": {"H262": [0.0, 0.0, 0.0], "H261": [-0.09, -0.92, 0.11], "O67": [0.24, 1.23, -0.36], "Zn53": [-1.96, -0.31, 0.9], "Hf145": [1.64, -0.71, -1.44], "O184": [0.75, 0.52, -2.76], "O219": [0.29, -2.14, -2.09]}, "end, those over 0.1 Å from the start": {"H262": [0.01, -1.13, 0.72], "H261": [-0.42, -1.66, 1.02], "O67": [0.36, 0.93, -0.44], "Zn53": [-1.97, -0.17, 0.93], "Hf145": [1.62, -0.61, -1.45], "O107": [2.09, 0.43, 1.65], "O110": [-1.12, 0.27, 2.55], "Hf141": [-0.96, 1.47, -2.1], "Hf152": [1.9, 2.09, 0.23], "O184": [0.82, 0.53, -2.87], "O219": [0.21, -2.04, -1.96], "O224": [2.96, 0.88, -1.0], "Zn44": [-1.29, 2.38, 2.41], "Hf162": [-1.18, -3.25, -1.03], "O189": [-1.01, 3.49, -1.48], "O247": [-2.11, -2.85, -2.83], "O256": [-2.19, -4.95, -1.09]}}, "run_times": ["r²SCAN relaxation in our DFT code (260 atoms): 120 s on 16 vCPUs (AMD EPYC).", "r²SCAN single point with a search for lower states in our DFT code, 4 runs (260 to 261 atoms): 162 to 624 s each on 32 vCPUs (AMD EPYC, Intel Xeon).", "sketches of the reaction's routes from a model of springs: 4 s on 2 vCPUs (AMD EPYC).", "searches for saddles and their ends with a learned potential, and not DFT (261 atoms): 33 s on one shared H100.", "r²SCAN single point in our DFT code, 4 runs (261 atoms): 65 to 118 s each on 16 vCPUs (AMD EPYC, Intel Xeon).", "r²SCAN relaxation of a reaction's end in our DFT code, 8 runs (261 atoms): 233 to 564 s each on 16 vCPUs (AMD EPYC, Intel Xeon).", "r²SCAN elastic band in our DFT code (261 atoms): 1,618 s on 32 vCPUs (Intel Xeon).", "HSE06 relaxation in our DFT code (260 atoms): 395 s on 32 vCPUs (AMD EPYC).", "HSE06 single point with a search for lower states in our DFT code (260 atoms): 70 s on one H100.", "HSE06 relaxation of a reaction's end in our DFT code, 2 runs (261 atoms): 21 to 22 s each on one H200.", "HSE06 elastic band in our DFT code (261 atoms): 140 s on one H200.", "HSE06 single point with a search for lower states in our DFT code, 3 runs (261 atoms): 58 to 63 s each on one H200.", "HISS single point with a search for lower states in our DFT code, 4 runs (260 to 261 atoms): 76 to 98 s each on one H200.", "r²SCAN displacements of hydrogen in our DFT code, 3 runs (261 atoms): 463 to 581 s each on 16 vCPUs (AMD EPYC)."]}